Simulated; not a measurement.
{"formula": "BaPbHgCl6", "space_group": "P-31c", "property": "orbital make-up of the electronic states", "method": {"name": "r²SCAN+rVV10, with Löwdin's projections of the states", "program": "our DFT code", "known_error": "In our tests on 61 crystals, our DFT code and VASP agreed within 0.05 eV on a centre and 1 point on a share nine times in ten, but another choice of orbitals often changes a share by 10 to 60% of itself, and typically moves a centre by 0.1 eV, or by 0.3 for an early metal's d and 0.7 for a metal's p."}, "notes": ["Our DFT code projects the states on free atoms' orbitals, made orthogonal by Löwdin's method, and our own script averages over energy, so counts and shares are approximate.", "A shell's centre is the mean energy of the middle 80% of its filled states, over all its element's atoms, and its marks are the means around their 10% and 90% points. Its count includes its share of the bonds, so a formally empty shell has one too.", "Energies are from the valence-band top, and states are counted down to −17 eV. A shell may have gaps between its marks, so its centre is a mean and needn't be a level. Weight in a distant band can pull a mark far out, and the centre too.", "The shares of the highest filled and the lowest empty state are means over any states that are degenerate with them. Those within 0.3 eV can differ, since a flatter band nearby can outweigh that state.", "The empty d shell of Ba is projected on for the shares, and not for the counts.", "The d shell of Ba is wide enough to take in part of the neighbours' states, so its weight in the filled states can be too high.", "These states are calculated without spin–orbit coupling, which would split Ba 5p, Hg 5d and Pb 6p.", "The remaining notes are on the crystal's structure and ground state.", "Without spin–orbit coupling, the gap in r²SCAN+rVV10 of a halide of Tl or Pb is typically about 10% too narrow."], "caution": "Some of these results are doubtful; see the notes after them.", "values": {"filled_shells": {"Ba 5p": {"electrons_per_atom": 6.0, "centre_eV": -11.09, "lower_mark_eV": -11.5, "upper_mark_eV": -11.0}, "Pb 6s": {"electrons_per_atom": 2.0, "centre_eV": -5.57, "lower_mark_eV": -7.4, "upper_mark_eV": -0.1}, "Pb 6p": {"electrons_per_atom": 1.2, "centre_eV": null, "lower_mark_eV": null, "upper_mark_eV": -1.8}, "Hg 5d": {"electrons_per_atom": 10.0, "centre_eV": -5.19, "lower_mark_eV": -5.5, "upper_mark_eV": -3.4}, "Cl 3p": {"electrons_per_atom": 5.6, "centre_eV": -1.6, "lower_mark_eV": -3.4, "upper_mark_eV": -0.5}}, "shares_within_0.3_eV_of_the_valence_band_top_percent": {"Cl 3p": 76, "Pb 6s": 20, "Ba 5d": 2, "Hg 5d": 1, "the rest": 2}, "shares_within_0.3_eV_of_the_conduction_band_bottom_percent": {"Cl 3p": 30, "Ba 5d": 5, "the rest": 64}, "shares_of_the_highest_filled_state_percent": {"Cl 3p": 77, "Pb 6s": 20, "Hg 5d": 1, "the rest": 1}, "shares_of_the_lowest_empty_state_percent": {"Cl 3p": 26, "Ba 5d": 13, "the rest": 61}}, "structure": {"cell": {"a": 7.151, "c": 12.949}, "sites": [["Ba", "2b", 0, 0, 0], ["Pb", "2c", "1/3", "2/3", 0.25], ["Hg", "2d", "2/3", "1/3", 0.25], ["Cl", "12i", 0.0218, 0.3693, 0.6297]], "relaxed_in": "r²SCAN+rVV10", "starting_structure": "a calculated one from the Alexandria database"}, "ground_state": {"method": "r²SCAN+rVV10", "program": "our DFT code", "energy_above_hull_meV_per_atom": 91, "magnetic_order": "none"}, "notes_on_the_results": {"notes": ["Part of Pb 6p lies far down, among the s bands, which pull its lower mark down to −14.1 eV, and can pull its centre too, which comes out at −4.38 eV, so neither is given as a value.", "The highest energy at which Ba 5p holds most of the states is −11.03 eV, and the next band begins 4.40 eV above that.", "The rest of the states lies in shells that aren't named, such as most elements' outer s, or in no orbital, as between the atoms. At the conduction-band bottom it is so large that the named shells are a poor description. Most metals' empty p shells aren't projected on, so their neighbours' counts and shares take in part of that weight."]}, "run_times": {"this_property": ["Our DFT code, r²SCAN+rVV10 single point with density of states, 2 runs (18 atoms, 48 k-points, 405-point k-mesh for the density of states): 35 s to 2.1 min each on 16 vCPUs (Intel Xeon).", "Of these, the runs added for the analysis of the shells (methods run: r²SCAN+rVV10) used 9.3 vCPU-minutes.", "Of these, the runs added for the analysis of the band edges (methods run: r²SCAN+rVV10) used 34 vCPU-minutes.", "A calculation may also rest on runs that weren't added for it."]}}